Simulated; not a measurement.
{"formula": "GaMoSbO6", "space_group": "P4_2nm", "property": "magnetic ground state among collinear orders", "method": {"name": "r²SCAN", "program": "dft", "known_error": "On insulators without a U in our tests, it told rightly whether a magnet has a net moment or is an antiferromagnet in 124 of 135, missed measured ordered moments by 0.4 μB on average, and gave an order to 9 of 22 that really have none. Its competing phases and elements may have used one too. Put on one zero, their energies agreed within 0.13 meV per atom in nine of ten, but about one magnetic run in fifty ended in another state."}, "notes": ["The moments are spins alone, and a site's is that within a sphere whose radius is about 0.4 of its atom's shortest bond. That holds only a third to three quarters of a 4d or 5d ion's spin.", "A label such as O2 counts that element's sites, in the structure's order.", "The values with spin–orbit coupling rest on a further run, with no atom moved and the spins started along c. All the others leave it out."], "caution": "Some of these results are doubtful; see the notes after them.", "values": {"magnetic_order": "antiferromagnetic", "kind_of_order_is_decided_in_this_method": true, "net_moment_μB_per_formula_unit": 0.0, "site_moments_μB": {"Mo": [1.05, -1.05], "O2": [0.04, -0.04, 0.0]}, "with_spin_orbit": {"sizes_of_spin_moments_μB": {"Mo": 1.05}}, "without_it_on_the_same_k_points": {"sizes_of_spin_moments_μB": {"Mo": 1.05}}, "list_of_orders": [{"order": "the ground state's order (spins opposed in half of the Mo–Mo pairs at 4.62 Å and half at 5.68 Å)", "energy_meV_per_magnetic_atom": -21}, {"order": "spins opposed in all of the Mo–Mo pairs at 4.62 Å and half at 5.68 Å", "energy_meV_per_magnetic_atom": -18.1}, {"order": "spins opposed in none of the Mo–Mo pairs at 4.62 Å and all at 5.68 Å", "energy_meV_per_magnetic_atom": -14.9}, {"order": "spins opposed in none of the Mo–Mo pairs at 4.62 Å and half at 5.68 Å", "energy_meV_per_magnetic_atom": -8.5}, {"order": "parallel spins", "energy_meV_per_magnetic_atom": 0}]}, "structure": {"cell": {"a": 4.621, "c": 9.297}, "sites": [["Ga", "2a", 0, 0, 0], ["Mo", "2a", 0, 0, 0.3324], ["Sb", "2a", 0, 0, 0.6658], ["O", "4c", 0.194, 0.194, 0.8331], ["O", "4c", 0.1958, 0.1958, 0.1629], ["O", "4c", 0.1976, 0.1976, 0.5016]], "relaxed_in": "r²SCAN", "starting_structure": "a calculated one from the Alexandria database"}, "ground_state": {"method": "r²SCAN", "program": "dft", "energy_above_hull_meV_per_atom": 60}, "notes_on_the_results": {"notes": ["By their coarse meshes of k-points, the list's energies can be several meV off.", "Spins are opposed in half of the Mo–Mo pairs at 4.62 Å and in half at 5.68 Å. The spins form (100) layers 2.3 Å apart, two up and two down.", "This is the lowest state found from eight collinear starts. The list's distances and energies, per Mo, are from rougher runs with fewer k-points, on the structure relaxed from parallel spins. With the two compared states relaxed and with the full k-points, this state lies 25 meV per Mo below parallel spins. The list leaves out the state without moments, which lies at +489.", "In its magnetic order, a distortion strains the crystal by up to 0.6% and shifts atoms by up to 0.02 Å, which is averaged out in the structure that is given. Before that averaging, Mo has 6 O (3 at 2.00, 1 at 2.01 and 2 at 2.06 Å).", "Without a U, the gap in r²SCAN of a compound with moments on an open d shell can be several times too narrow."]}}